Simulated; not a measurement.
{"formula": "K6HBr3Cl2", "space_group": "C2/m", "property": "orbital make-up of the electronic states", "method": {"name": "r²SCAN+rVV10, with Löwdin's projections of the states", "program": "our DFT code", "known_error": "In our tests on 61 crystals, our DFT code and VASP agreed within 0.05 eV on a centre and 1 point on a share nine times in ten, but another choice of orbitals often changes a share by 10 to 60% of itself, and typically moves a centre by 0.1 eV, or by 0.3 for an early metal's d and 0.7 for a metal's p."}, "notes": ["Our DFT code projects the states on free atoms' orbitals, made orthogonal by Löwdin's method, and our own script averages over energy, so counts and shares are approximate.", "A shell's centre is the mean energy of the middle 80% of its filled states, over all its element's atoms, and its marks are the means around their 10% and 90% points. Its count includes its share of the bonds, so a formally empty shell has one too.", "Energies are from the valence-band top, and states are counted down to −12 eV, or −17 for K 3p, Br 4p and Cl 3p. A shell may have gaps between its marks, so its centre is a mean and needn't be a level. Weight in a distant band can pull a mark far out, and the centre too.", "The shares of the highest filled and the lowest empty state are means over any states that are degenerate with them. Those within 0.3 eV can differ, since a flatter band nearby can outweigh that state.", "These states are calculated without spin–orbit coupling, which would split Br 4p.", "The remaining notes are on the crystal's structure and ground state.", "The gap in r²SCAN+rVV10 is typically 20 to 30% too narrow, by our tests."], "caution": "Some of these results are doubtful; see the notes after them.", "structure": {"cell": {"a": 7.735, "b": 13.389, "c": 7.749, "beta": 109.47}, "sites": [["K", "4i", 0.2441, 0, 0.7672], ["K", "8j", 0.2375, 0.1608, 0.2305], ["H", "2a", 0, 0, 0], ["Br", "2d", 0, 0.5, 0.5], ["Br", "4h", 0, 0.1703, 0.5], ["Cl", "4g", 0, 0.3339, 0]], "relaxed_in": "r²SCAN+rVV10", "starting_structure": "a calculated one from the Alexandria database"}, "values": {"filled_shells": {"K 3p": {"electrons_per_atom": 6.0, "centre_eV": -12.7, "lower_mark_eV": -12.8, "upper_mark_eV": -12.5}, "H 1s": {"electrons_per_atom": 1.6, "centre_eV": -0.04, "lower_mark_eV": -0.1, "upper_mark_eV": 0.0}, "Br 4p": {"electrons_per_atom": 5.8, "centre_eV": -1.75, "lower_mark_eV": -2.2, "upper_mark_eV": -1.4}, "Cl 3p": {"electrons_per_atom": 5.8, "centre_eV": -2.38, "lower_mark_eV": -2.6, "upper_mark_eV": -2.0}}, "shares_within_0.3_eV_of_the_valence_band_top_percent": {"H 1s": 78, "Br 4p": 3, "Cl 3p": 1, "the rest": 17}, "shares_within_0.3_eV_of_the_conduction_band_bottom_percent": {"H 1s": 7, "Br 4p": 2, "Cl 3p": 1, "the rest": 91}, "shares_of_the_highest_filled_state_percent": {"H 1s": 79, "Br 4p": 6, "the rest": 14}, "shares_of_the_lowest_empty_state_percent": {"H 1s": 15, "the rest": 85}}, "ground_state": {"method": "r²SCAN+rVV10", "program": "our DFT code", "energy_above_hull_meV_per_atom": 15, "magnetic_order": "none"}, "notes_on_the_results": {"notes": ["The highest energy at which K 3p holds most of the states is −12.41 eV, and the next band begins 9.70 eV above that.", "The rest of the states lies in shells that aren't named, such as most elements' outer s, or in no orbital, as between the atoms. At the conduction-band bottom it is so large that the named shells are a poor description. Most metals' empty p shells aren't projected on, so their neighbours' counts and shares take in part of that weight."]}, "run_times": {"this_property": ["Our DFT code, r²SCAN+rVV10 single point with density of states (12 atoms, 4×4×4 k-mesh, 648-point k-mesh for the density of states): 45 s on 16 vCPUs (Intel Xeon)."]}}